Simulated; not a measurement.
{"formula": "YbZnSn", "space_group": "P6_3mc", "property": "Seebeck coefficient against doping and temperature", "of": {"carriers": "holes"}, "method": {"name": "Boltzmann equation at a constant relaxation time, on HSE06's bands with spin–orbit coupling, as our own script fitted them to its levels and r²SCAN's", "program": "The DFT code and BoltzTraP2 26.3.1", "known_error": "In our tests on five undoped semimetals at 300 K, it had the wrong sign in two, and missed the measured coefficients by 8 to 79 μV/K, while it gave another, Fe₂VAl, a false gap of about 1 eV. In later tests with the DFT code on ScAs and WSi₂, whose bands overlap by over 1 eV, it had the right signs, and missed their small coefficients by up to 7 μV/K. Our only test on a doped crystal whose bands overlap by over 0.1 eV in r²SCAN was Cu₃SbSe₄, which is really a semiconductor, and there it missed measured coefficients by up to 370 μV/K."}, "notes": ["Each mass is that of one parabolic band with as many holes and the same conductivity or Seebeck coefficient. Those are of the holes alone, and count the undoped crystal's own among them. The Seebeck mass is null where no such band was found.", "The values without an axis are for grains of all orientations side by side.", "While one sign of carrier conducts, the coefficient depends on how the relaxation time changes with energy, and not on its length. The second set of values has scattering in proportion to the density of states, which in doped crystals missed measurements by more, nearly always falling short, and sometimes had the wrong sign. Among undoped semimetals it had the measured sign in CoSi, NbP, NbAs, TaAs and ScAs, but on r²SCAN's bands not in Fe₂VAl.", "Doping only moves the Fermi level in the static crystal's bands, which is crude at 10²¹ per cm³. Phonon drag and polarons are left out, and whether the crystal can be so doped or so heated isn't calculated.", "The remaining notes are on the crystal's structure and ground state.", "r²SCAN binds trivalent Yb too weakly, by about 0.6 eV for each Yb atom beyond its usual error, and divalent YbCl₂ by 0.4, in our tests against measurement. It also puts Yb's filled 4f levels too high, which narrows the gap of a compound of divalent Yb or closes it."], "caution": "Some of these results are doubtful; see the notes after them.", "values": {"seebeck_coefficient_microvolt_per_K": null}, "structure": {"cell": {"a": 4.626, "c": 7.368}, "sites": [["Yb", "2a", 0, 0, 0], ["Zn", "2b", "1/3", "2/3", 0.1885], ["Sn", "2b", "1/3", "2/3", 0.7751]], "relaxed_in": "r²SCAN", "starting_structure": "a measured one from the Crystallography Open Database"}, "ground_state": {"method": "r²SCAN", "program": "dft", "energy_above_hull_meV_per_atom": 0, "magnetic_order": "none"}, "notes_on_the_results": {"notes": ["The fit to HSE06's levels misses by more than our check allows. So the figures are only a guide, and aren't counted as this crystal's values.", "The bands are r²SCAN's, corrected by a fit to HSE06's own levels at 62 k-points. Near the edges the fit misses a point that is left out of it by about 163 meV, on average.", "The bands have an overlap of 1.20 eV, against an overlap of 0.74 eV in r²SCAN with spin–orbit coupling. A narrow gap or an overlap can change much with the method, and these results with it. HSE06 places f bands only roughly, so these results would be unreliable if the narrow f bands of Yb lay near a band edge, which this calculation doesn't tell.", "Within 0.3 eV of their top, the valence bands have maxima at a point near k = (0.01, 0, 0) (one valley), at a point near k = (0.01, 0, 0.04) (one valley, in one spin–orbit branch, 0.09 eV lower) and at Γ (one valley, in one spin–orbit branch, 0.12 eV lower). Here k is in the reciprocal axes of the conventional cell. Near the valence band's top the fit misses one of HSE06's own levels by 123 meV, so a valley there may be only the fit's, and the holes' masses and coefficients may be well off. Near the conduction band's bottom the fit misses one of HSE06's own levels by 27 meV. Valleys with a barrier of under 15 meV between them count as one. Where the coupling parts the spins, a valley that is named for a point may lie beside it.", "BoltzTraP2 interpolated the bands from 662 k-points that symmetry leaves distinct, and misses further points in and around the overlap by about 5 meV.", "If the real crystal has a gap, even HSE06 may leave it too narrow or closed, since the structure was relaxed without one, which can move the bonds that set it.", "The undoped crystal's own electrons and holes change the coefficient by 10 μV/K or more up to 10²¹ per cm³ at 300 K, up to 10²¹ at 600 K and up to 10²¹ at 900 K, and the second set's often at heavier doping and lower temperature too. Those values, of which some even have their sign reversed, hang on the overlap, and on giving electrons and holes the same relaxation time.", "The undoped values hang on the overlap, and the coefficient above all on the assumption that electrons and holes have the same relaxation time. At 300 K the two sets disagree even in its sign, so the bands alone don't settle it.", "No doping that was calculated gives the coefficient the carriers' own sign, so they have no power factor.", "The remaining notes are on the crystal's structure and ground state.", "Learned potentials relaxed some other structures of this formula and put them higher, and DFT didn't calculate them, so one may still be lower.", "Spin–orbit coupling takes the ground state's density of states at the Fermi level from 0.30 to 2.35 per eV per atom. So large a change may come from a sharp peak, and is then unreliable."]}, "run_times": {"this_property": ["r²SCAN+SOC single point with band energies, 11 runs (6 atoms, 486 k-points): from 16 s (bands at 4 k-points) to 37 s (bands at 133 k-points) on 16 vCPUs (AMD EPYC), summing to 5.2 min.", "Gaussian-process model of a hybrid's correction to the bands, 5 runs: 2 to 9 s each on 4 vCPUs (AMD EPYC), summing to 20 s.", "HSE06+SOC single point with band energies, 4 runs (6 atoms, 48 k-points, light settings): from 6.9 min (bands at 12 k-points) to 9.1 min (bands at 18 k-points) on 16 vCPUs (AMD EPYC), summing to 31 min.", "BoltzTraP2, band interpolation and Boltzmann transport (6 atoms, 34 bands, 662 irreducible k-points): 46 s on 4 vCPUs (AMD EPYC).", "BoltzTraP2, band interpolation and search for valleys (6 atoms, 34 bands, 662 irreducible k-points): 28 s on 4 vCPUs (AMD EPYC).", "Together these used 9.8 vCPU-hours."]}}